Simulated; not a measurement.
{"formula": "Zr8NbBi2", "space_group": "C2/m", "property": "optical response and colour of a metal", "method": {"name": "r²SCAN", "program": "dft", "known_error": "In our tests on 21 metals, its reflectance near 633 nm missed the measured one by 4 percentage points in the median, but by 19 to 28 in copper, TiN and AuAl₂, and in an earlier test by 38 in VN."}, "notes": ["The spectrum is that of independent particles, without local fields or spin–orbit coupling. The free electrons' damping isn't calculated, but taken as 0.1 eV. The transitions between bands are smeared by 0.1 eV, and their lifetimes, which would smooth peaks and dips, are left out.", "A reflectance is a flat surface's at normal incidence, and the colour is that of its mirror reflection in daylight. They and ε are means over polarisations. The film is free-standing and has that mean ε, and the sunlight is AM1.5G. The sphere is far smaller than the wavelength, and a value for a range is a mean over photon energy.", "The lowest plasmon is taken as the first energy at which ε₁ rises through zero with an ε₂ under 2, or under 5 if that zero is sharp. The strongest peak of energy loss can lie far higher. Over 8 eV ε₁ often grazes zero, so the plasmon can be many eV wide, and another zero could have counted. Its energy hasn't been tested against measurement."], "values": {"unscreened_plasma_energy_of_free_electrons_eV": 2.03, "least_unscreened_plasma_energy_over_polarisations_eV": 1.72, "polarisation_of_plasmon_and_onset": "in the direction in which the crystal conducts best", "lowest_plasmon_eV": 16.99, "interband_onset_eV": null, "reflectance_percent": {"450 nm": 52, "550 nm": 54, "633 nm": 58, "650 nm": 58}, "permittivity_at_633_nm": {"ε1": -1.1, "ε2": 25}, "interband_ε2": {"0.5 eV": 78, "0.75 eV": 59, "1 eV": 46, "1.25 eV": 39, "1.5 eV": 31, "2 eV": 24, "3 eV": 16, "5 eV": 11}, "plasmonic_quality_−ε1/ε2_at_633_nm": 0.04, "colour_CIELAB": {"L*": 79, "a*": 2, "b*": 3, "C*": 3}, "sunlight_absorbed_by_an_opaque_piece_percent": 41, "daylight_through_a_10_nm_film_percent": 21, "width_of_hyperbolic_range_eV": 0.0, "absorption_of_a_small_sphere_in_water_um2_per_um3": {"400 to 700 nm": 13, "700 to 1350 nm": 4.2}, "mean_interband_ε2_from_800_to_2500_nm": 48}, "structure": {"cell": {"a": 14.364, "b": 5.228, "c": 8.063, "beta": 123.69}, "sites": [["Zr", "4i", 0.0872, 0, 0.7353], ["Zr", "4i", 0.1703, 0, 0.4464], ["Zr", "4i", 0.3694, 0, 0.9159], ["Zr", "4i", 0.4523, 0, 0.644], ["Nb", "2a", 0, 0, 0], ["Bi", "4i", 0.2746, 0, 0.2022]], "relaxed_in": "r²SCAN", "starting_structure": "a calculated one from the Alexandria database"}, "ground_state": {"method": "r²SCAN", "program": "dft", "energy_above_hull_meV_per_atom": 84, "magnetic_order": "none"}, "notes_on_the_results": {"notes": ["The free electrons' plasma energy is 2.03 eV (2.3 at 21° from a, 2.1 along b and 1.7 at 13° from c). The plasmon is given for light polarised in the direction in which the crystal conducts best. That polarisation's ε₁ first rises through zero at 0.35 eV, but with an ε₂ of 113 that is too damped to count as a plasmon. The lowest zero that is sharp, or has little loss, is the plasmon at 16.99 eV.", "For light polarised in the direction in which the crystal conducts best, the ε₂ of the transitions between bands is already over 1 at 0.3 eV, the lowest energy that is looked at, so no onset is given. A clear window, in which it stays under 1 just above the plasmon, is looked for only where the plasmon lies under 5 eV.", "At 633 nm, by axis, ε is −3.8 + 25i at 58° from a, 0.21 + 25i at 24° from c and 0.41 + 24i along b. Depending on the polarisation, the reflectance runs from 56 to 60%, a contrast of 3 points by the unrounded values.", "The absorption of a small sphere of it in water has no strong, clear peak between 0.5 and 5 eV, but rises to 46 μm² per μm³ by 5 eV. The sphere's plasmon needs ε₁ near −3.5 and a small ε₂.", "From 2.11 eV to 4.06 eV, ε₁ is negative for one polarisation and positive for another, and that is the widest of several such stretches. But to count as hyperbolic it has to be larger in size than ε₂ in both, and no such range is 0.05 eV wide. Within that stretch it comes nearest at 2.96 eV, where ε is −3.6 + 17i at 4° from a and 2.1 + 15i nearly perpendicular to the ab plane."]}, "run_times": {"this_property": ["r²SCAN single point with independent-particle optics (11 atoms, 270 k-points, 186 bands, k·p interpolation between the k-points): 72 s on 16 vCPUs (AMD EPYC)."]}}